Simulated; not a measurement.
{"formula": "CsTlAl2Cl8", "space_group": "R-3", "property": "effective masses", "method": {"name": "r²SCAN+rVV10 without spin–orbit coupling or phonons, as the bare bands' conductivity masses, averaged over each edge's carriers at 300 K", "program": "The DFT code and BoltzTraP2 26.3.1"}, "notes": ["A carrier's mass is the harmonic mean over directions.", "The distance to the next band is the least at one k-point, among the states within 0.1 eV of the edge.", "Spin–orbit coupling on its heavy atoms can change the masses markedly.", "Coordinates of k are in the reciprocal axes of the conventional cell.", "The remaining notes are on the crystal's structure and ground state.", "Without spin–orbit coupling, the gap in r²SCAN+rVV10 of a halide of Tl or Pb is typically about 10% too narrow.", "With spin–orbit coupling a gap in r²SCAN+rVV10 is usually too narrow, so it needn't be nearer the real one than the gap without."], "caution": "Some of these results are doubtful; see the notes after them.", "values": {"electron_mass_mₑ": 0.71, "electron_masses_by_direction_mₑ": {"in the ab plane": 0.63, "along c": 0.93}, "electron_density_of_states_mass_mₑ": 0.69, "effective_density_of_conduction_states_at_300_K_per_cm3": 1.4e+19, "conduction_bottom_at": "zone-boundary point k = (0, 0, 1.5)", "distance_to_the_next_conduction_band_eV": 0.65, "hole_mass_mₑ": 5.6, "hole_masses_by_direction_mₑ": {"in the ab plane": 3.9, "along c": 48}, "hole_density_of_states_mass_mₑ": 12, "effective_density_of_valence_states_at_300_K_per_cm3": 1.1e+21, "valence_top_at": "zone-boundary point k = (0, 0, 1.5)", "distance_to_the_next_valence_band_eV": 0.42}, "structure": {"cell": {"a": 6.704, "c": 27.842}, "sites": [["Cs", "3a", 0, 0, 0], ["Tl", "3b", 0, 0, 0.5], ["Al", "6c", 0, 0, 0.2561], ["Cl", "6c", 0, 0, 0.3331], ["Cl", "18f", 0.0046, 0.4031, 0.4365]], "relaxed_in": "r²SCAN+rVV10", "starting_structure": "a calculated one from the Alexandria database"}, "ground_state": {"method": "r²SCAN+rVV10", "program": "dft", "energy_above_hull_meV_per_atom": 10, "magnetic_order": "none"}, "notes_on_the_results": {"on_the_method": {"known_error": "We have no test on bands as narrow as its holes', whose masses depend strongly on the functional, and whose real carriers often hop as small polarons."}}, "run_times": {"this_property": ["r²SCAN+rVV10 single point with band energies, 5 runs (12 atoms, 32 k-points): from 5 s (bands at 35 k-points) to 11 s (bands at 320 k-points) on 16 vCPUs, summing to 42 s.", "r²SCAN+rVV10 single point with band energies (12 atoms, 32 k-points, bands at 1 k-point): 5 s on 4 vCPUs (AMD EPYC).", "BoltzTraP2, band interpolation and Boltzmann transport (12 atoms, 3 bands, 337 irreducible k-points): 4 s on 4 vCPUs (AMD EPYC).", "Together these used 12 vCPU-minutes."]}}